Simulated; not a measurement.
{"formula": "MgRu2O6", "space_group": "P4_2/mnm", "property": "magnetic ordering temperature, exchange couplings and magnons", "method": {"name": "r²SCAN linear response, with a classical Monte Carlo", "program": "The DFT code and UppASD 6.0.2", "known_error": "On insulators it came within a fifth of the measured ordering temperature for 10 of 16 in our first test, but within a quarter for only 3 of 11 in a second, where it gave 0.5 to 5 times the measured one."}, "notes": ["The spins are turned slightly, with all the electrons free to relax, and the energy is mapped on E = −Σ J e·e over pairs of unit vectors, so a positive J favours parallel spins.", "The magnons are from linear spin-wave theory without anisotropy.", "The response is on a k-mesh of 144 points, with 192 empty bands and a smearing of 0.05 eV.", "The Curie–Weiss temperature is much rougher than an ordering temperature, and can have the wrong sign where couplings compete.", "A coupling's neighbours are the number of such pairs that an atom of its first site has, on average.", "With the same couplings, quantum spins S would have mean-field and Curie–Weiss temperatures (S + 1)/S times as large as these classical ones.", "The remaining notes are on the crystal's structure and ground state.", "r²SCAN can choose the wrong magnetic order, or give one to a crystal that really has none."], "caution": "The crystal's structure or ground state is in some doubt; see the notes after the results.", "structure": {"cell": {"a": 4.603, "c": 9.025}, "sites": [["Mg", "2a", 0, 0, 0], ["Ru", "4e", 0, 0, 0.3291], ["O", "4f", 0.3176, 0.3176, 0], ["O", "8j", 0.2986, 0.2986, 0.3253]], "relaxed_in": "r²SCAN", "starting_structure": "a calculated one from the Open Quantum Materials Database"}, "values": {"neel_temperature_K": 576, "mean_field_temperature_K": 921, "curie_weiss_temperature_K": -1020, "model_keeps_the_order": true, "magnon_bandwidth_meV": 219, "fastest_magnon_speed_km_per_s": 87, "slowest_magnon_speed_km_per_s": 53, "mean_spins_with_what_they_induce_μB": {"Ru": 2.21}, "chief_couplings": [{"pair": "Ru–Ru", "distance_Å": 3.08, "neighbours": 1, "spins": "opposed", "J_meV": -102.7}, {"pair": "Ru–Ru", "distance_Å": 3.55, "neighbours": 4, "spins": "opposed", "J_meV": -32.8}, {"pair": "Ru–Ru", "distance_Å": 5.54, "neighbours": 4, "spins": "opposed", "J_meV": -1.3}, {"pair": "Ru–Ru", "distance_Å": 5.56, "neighbours": 4, "spins": "parallel", "J_meV": -1.5}, {"pair": "Ru–Ru", "distance_Å": 5.56, "neighbours": 4, "spins": "parallel", "J_meV": 0.0}, {"pair": "Ru–Ru", "distance_Å": 5.94, "neighbours": 1, "spins": "opposed", "J_meV": -8.6}, {"pair": "Ru–Ru", "distance_Å": 6.51, "neighbours": 2, "spins": "parallel", "J_meV": -4.4}, {"pair": "Ru–Ru", "distance_Å": 6.51, "neighbours": 2, "spins": "parallel", "J_meV": -1.1}]}, "ground_state": {"method": "r²SCAN", "program": "dft", "energy_above_hull_meV_per_atom": 0, "magnetic_order": "antiferromagnetic"}, "notes_on_the_results": {"notes": ["In this calculation it is an insulator.", "All of one atom's couplings add up to: Ru +238 meV. In such a sum each counts as positive where it favours this order. The model fades them out between 7 and 14 Å, and each sum is of the faded ones, though the chief couplings are given whole. In the model, parallel spins lie 251 meV per spin above this order, with the structure held.", "In the model this order is stable against every small turn, so no spiral, canting or other order lies lower.", "The remaining notes are on the crystal's structure and ground state.", "Without a U, the gap in r²SCAN of a compound with moments on an open d shell can be several times too narrow.", "The ground state leaves out spin–orbit coupling, which is strong on Ru, and can change or remove the moments, and with them the order and any gap."]}, "run_times": {"this_property": ["r²SCAN single point (18 atoms, 72 k-points, spin-polarised, light settings): 38 s on 4 vCPUs (Intel Xeon).", "r²SCAN single point with exchange couplings (18 atoms, 144 k-points, spin-polarised): 3.5 min on 16 vCPUs (AMD EPYC).", "UppASD, classical Heisenberg Monte Carlo temperature scan with the model's ground state and spin waves (4 spins and 498 couplings per cell, supercells of some thousands of spins): 24 s on 16 vCPUs (AMD EPYC).", "Together these used 64 vCPU-minutes."]}}